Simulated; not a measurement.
{"material": "amorphous SiO₂/largely crystalline HfO₂ with an oxide layer of 50% Ga and 50% In", "family": "dipole layers between amorphous silica and largely crystalline hafnia", "design": {"dopant": "Ga", "codopant": "In", "share": 50}, "added_cations_1e14_per_cm2": {"Ga": 3.63, "In": 3.63}, "method": "Learned potentials made this structure. NEP89 quenched the two films, and PET-MAD relaxed them, and then, with every mass set to 25 u, melted the middle of the stack at 5000 K, held it at 3200 K for 4.5 ps, cooled it to 1400 K in 9 ps and then to 100 K, and relaxed it. r²SCAN at 500 eV (PAW, Γ point, dipole correction) then relaxed it for up to 12 steps, towards 0.12 eV/Å. Atoms tagged 0 stayed where the potentials put them, and those tagged 2 moved as one body. The undoped stacks' and crystalline oxides' values were calculated beforehand in the DFT code, with the same PAW files. A threshold shift is the vacuum step of a blank, which is the same stack with a layer of HfO₂, less this stack's.", "check_against_measurements": "This method missed its check: for six elements, differences between mean shifts were 0.32 V off, where 0.25 was allowed and predicting no change gives 0.44. That supports a large change's direction, and not its size. The other quantities are unchecked. No measured shift was compared for Ga. No measured shift was compared for In.", "limits": "There is no silicon channel, gate metal or fixed charge, and the layer was put at the interface by hand. The potentials have no explicit long-range electrostatics. PET-MAD's energies favour large dipoles more than r²SCAN's do, so it probably exaggerates differences between layers. The slab's free faces can set its gap. The melt's height is fixed by an assumed volume for each oxide, which the added thickness mostly repeats.", "note": "This is one small glass. Its step scatters from glass to glass by 0.6 to 1.2 V, depending on the layer, so only the mean of many is a prediction. A state's shares are as the DFT code divides it among the atoms, and another division would give other shares.", "zero_of_the_shifts": "The blank only adds HfO₂ to HfO₂, which should shift nothing, yet its vacuum step lies 0.26 ± 0.05 V from that of the stack with no layer, for an unknown cause. So the zero of these shifts is unsure by about that much, and those from the blank were mostly more negative than the measured ones. This layer's mean shift is negative from the blank and positive from the stack with no layer, so the calculation doesn't show which way it moves a threshold.", "threshold_shift_of_all_cells_V": {"mean": -0.091, "standard_error": 0.069, "cells": 128, "mean_from_the_stack_with_no_layer": 0.173}, "r2SCAN": {"vacuum_step_hafnia_less_silica_eV": -2.36, "slab_gap_eV": 1.266, "highest_filled_state_shares": {"O": 0.96, "Si": 0.03, "Hf": 0.0, "Ga": 0.01, "In": 0.0}, "lowest_empty_state_shares": {"O": 0.42, "Si": 0.02, "Hf": 0.02, "Ga": 0.0, "In": 0.54}, "threshold_shift_V": 0.465, "largest_force_left_eV_per_angstrom": 0.557, "dopants": {"Ga": {"effective_coordination_number": 4.05, "oxygen_bond_angstrom": 1.853, "share_of_its_oxygens_on_Si": 0.53, "share_of_its_oxygens_on_Hf": 0.53}, "In": {"effective_coordination_number": 5.05, "oxygen_bond_angstrom": 2.15, "share_of_its_oxygens_on_Si": 0.24, "share_of_its_oxygens_on_Hf": 0.86}}, "Si_O_Si_bridges": 39, "oxygens_on_one_Si": 18, "O_O_bonds": 0}, "structure_from_the_learned_potentials": {"cell_angstrom": [10.5, 10.5, 29.0], "elements": "O O O O Si Si O Si Si Si Si O O Si O O O O Si O O O Si O O O Si Si O Si Si Si Si O O O O Si O O O Si O Si O O O O Si O O O O O O Si Si O Si O O O O O Si O O O O Si O O Hf O O O O O O O O O O O O O O Hf O Hf O Hf O O Hf O O O O O Hf Hf O Hf O O O O O Hf O Hf Hf Hf O Hf O Hf O Hf O O O O O O Hf Hf Hf O Hf O O O Hf Hf Hf O O O O Hf Hf O O O O O O O O Ga In In In O O Ga O Ga In O Ga O", "tags": "11100110101111110100100100100100010101110111101110000011010011101010010111211112112221122211221212112121222222211222121212121112221211212112111211111111111111111111", "positions_angstrom": [[1.603, 5.593, 11.117], [7.024, 8.095, 12.22], [0.598, 5.886, 16.886], [1.158, 9.436, 7.35], [10.282, 9.322, 8.156], [2.429, 5.252, 14.492], [6.812, 1.036, 11.383], [3.871, 9.848, 6.664], [3.104, 5.766, 11.741], [7.702, 5.45, 6.615], [3.567, 0.341, 9.552], [4.004, 6.775, 10.823], [9.533, 9.46, 12.362], [7.61, 6.599, 11.89], [2.068, 0.653, 10.104], [3.953, 4.376, 11.829], [6.388, 6.367, 6.416], [3.157, 3.8, 14.192], [8.786, 3.986, 9.008], [4.925, 8.612, 6.494], [10.248, 4.643, 9.294], [4.45, 1.598, 8.985], [5.206, 7.167, 7.177], [1.477, 3.075, 10.508], [5.641, 7.363, 8.742], [8.546, 9.056, 5.576], [6.422, 8.812, 13.552], [4.771, 2.083, 7.472], [7.656, 3.997, 5.881], [1.215, 4.547, 9.928], [1.164, 9.407, 5.738], [3.706, 4.853, 8.072], [9.131, 0.048, 5.979], [4.886, 4.909, 9.174], [3.899, 6.18, 7.136], [8.072, 3.51, 10.344], [9.299, 10.493, 7.608], [10.29, 1.56, 13.632], [5.453, 10.042, 13.154], [3.109, 6.072, 15.757], [9.624, 7.906, 7.695], [0.946, 1.577, 10.874], [9.891, 8.016, 14.604], [4.279, 0.266, 16.413], [4.437, 10.388, 10.838], [0.422, 7.996, 5.33], [4.523, 1.927, 12.591], [6.514, 5.945, 10.91], [5.299, 6.286, 9.94], [3.931, 3.467, 7.24], [6.352, 2.299, 7.34], [4.395, 0.877, 6.429], [0.125, 0.099, 5.272], [2.744, 9.601, 5.479], [1.002, 1.386, 12.522], [4.361, 3.456, 13.124], [9.46, 7.758, 6.06], [9.93, 1.368, 10.409], [7.792, 2.586, 6.686], [8.871, 6.288, 5.84], [7.699, 9.428, 14.374], [0.312, 2.397, 14.946], [2.869, 6.28, 13.255], [8.246, 1.367, 5.697], [5.37, 0.665, 11.957], [8.867, 2.793, 7.898], [5.726, 3.92, 13.849], [2.251, 5.004, 8.771], [7.91, 5.144, 8.221], [9.271, 9.34, 13.938], [3.472, 9.816, 8.252], [0.039, 9.222, 9.713], [1.798, 3.019, 18.796], [1.088, 1.039, 17.87], [1.512, 9.536, 23.725], [0.948, 4.732, 19.389], [0.845, 5.037, 14.539], [5.727, 2.285, 19.268], [6.036, 7.903, 17.633], [6.755, 6.038, 23.728], [3.146, 9.475, 20.082], [5.993, 5.765, 16.276], [1.827, 7.786, 21.908], [9.57, 9.541, 23.675], [9.566, 6.045, 23.682], [4.132, 9.285, 15.791], [8.456, 0.768, 17.91], [5.607, 0.788, 23.296], [4.357, 4.295, 21.715], [8.199, 6.041, 22.206], [0.383, 9.787, 19.686], [4.608, 7.804, 19.582], [4.357, 0.788, 21.71], [7.083, 4.29, 21.912], [7.115, 4.894, 14.826], [7.082, 0.789, 21.912], [3.418, 7.771, 17.92], [4.313, 6.048, 23.673], [5.685, 7.67, 14.414], [0.44, 2.383, 20.093], [5.611, 4.29, 23.3], [4.568, 0.752, 19.652], [7.081, 7.79, 21.914], [7.291, 6.227, 17.9], [1.83, 0.788, 21.908], [9.609, 0.789, 21.722], [9.569, 2.539, 23.677], [6.756, 9.54, 23.728], [1.828, 4.292, 21.902], [2.945, 9.537, 22.192], [4.314, 9.54, 23.665], [9.696, 0.934, 19.566], [10.188, 4.237, 16.053], [0.364, 0.788, 23.303], [9.608, 4.292, 21.723], [5.607, 7.789, 23.3], [6.711, 4.334, 18.289], [0.365, 4.288, 23.303], [8.705, 6.079, 19.774], [0.362, 7.786, 23.306], [3.547, 4.3, 18.317], [1.511, 6.034, 23.726], [10.074, 0.151, 14.463], [1.512, 2.541, 23.719], [3.274, 6.243, 20.131], [8.636, 5.908, 16.283], [5.034, 4.237, 19.552], [2.948, 6.039, 22.194], [8.197, 9.54, 22.204], [4.314, 2.54, 23.664], [9.655, 8.011, 19.674], [6.756, 2.539, 23.724], [5.844, 6.189, 19.562], [3.245, 2.388, 20.094], [8.199, 2.539, 22.202], [1.846, 9.508, 18.311], [2.946, 2.541, 22.19], [9.494, 3.598, 17.932], [8.412, 2.59, 20.128], [9.61, 7.786, 21.722], [0.8, 7.648, 18.64], [4.653, 7.337, 16.096], [10.219, 7.572, 16.499], [4.356, 7.788, 21.712], [1.509, 3.446, 16.837], [8.414, 9.586, 20.098], [8.989, 2.201, 12.985], [8.975, 6.798, 11.038], [3.218, 1.164, 15.552], [3.569, 0.263, 17.924], [8.174, 3.43, 15.648], [8.379, 1.969, 11.264], [2.192, 6.012, 18.248], [7.578, 2.611, 17.641], [7.077, 9.746, 17.932], [5.729, 9.619, 19.581], [8.683, 8.102, 17.822], [1.588, 1.742, 16.134], [5.826, 0.638, 16.768], [9.648, 8.411, 10.973], [2.267, 9.314, 14.108], [7.87, 5.773, 13.239], [9.686, 4.109, 19.751], [1.139, 9.028, 16.492]]}, "structure_after_r2SCAN": {"cell_angstrom": [10.5, 10.5, 29.0], "elements": "O O O O Si Si O Si Si Si Si O O Si O O O O Si O O O Si O O O Si Si O Si Si Si Si O O O O Si O O O Si O Si O O O O Si O O O O O O Si Si O Si O O O O O Si O O O O Si O O Hf O O O O O O O O O O O O O O Hf O Hf O Hf O O Hf O O O O O Hf Hf O Hf O O O O O Hf O Hf Hf Hf O Hf O Hf O Hf O O O O O O Hf Hf Hf O Hf O O O Hf Hf Hf O O O O Hf Hf O O O O O O O O Ga In In In O O Ga O Ga In O Ga O", "tags": "11100110101111110100100100100100010101110111101110000011010011101010010111211112112221122211221212112121222222211222121212121112221211212112111211111111111111111111", "positions_angstrom": [[1.573, 5.622, 11.107], [7.076, 8.121, 12.204], [0.663, 5.958, 16.896], [1.158, 9.436, 7.35], [10.282, 9.322, 8.156], [2.471, 5.256, 14.475], [6.887, 1.051, 11.368], [3.871, 9.848, 6.664], [3.076, 5.785, 11.719], [7.702, 5.45, 6.615], [3.625, 0.319, 9.554], [3.972, 6.795, 10.817], [9.796, 9.171, 12.255], [7.584, 6.584, 11.887], [2.139, 0.651, 10.13], [3.92, 4.393, 11.844], [6.388, 6.367, 6.416], [3.19, 3.789, 14.21], [8.786, 3.986, 9.008], [4.925, 8.612, 6.494], [10.246, 4.641, 9.296], [4.45, 1.598, 8.985], [5.206, 7.167, 7.177], [1.502, 3.104, 10.518], [5.641, 7.363, 8.742], [8.546, 9.056, 5.576], [6.594, 8.861, 13.563], [4.771, 2.083, 7.472], [7.656, 3.997, 5.881], [1.214, 4.56, 9.909], [1.164, 9.407, 5.738], [3.706, 4.853, 8.072], [9.131, 0.048, 5.979], [4.865, 4.91, 9.2], [3.899, 6.18, 7.136], [8.118, 3.508, 10.376], [9.299, 10.493, 7.608], [10.448, 1.615, 13.59], [5.644, 10.116, 13.207], [3.172, 6.069, 15.73], [9.624, 7.906, 7.695], [1.047, 1.595, 10.867], [10.37, 8.061, 14.603], [4.243, 0.12, 16.241], [4.513, 10.384, 10.859], [0.422, 7.996, 5.33], [4.599, 1.94, 12.599], [6.44, 5.948, 10.969], [5.274, 6.299, 9.932], [3.931, 3.467, 7.24], [6.352, 2.299, 7.34], [4.395, 0.877, 6.429], [0.125, 0.099, 5.272], [2.744, 9.601, 5.479], [1.19, 1.473, 12.543], [4.385, 3.468, 13.102], [9.46, 7.758, 6.06], [10.02, 1.32, 10.489], [7.792, 2.586, 6.686], [8.871, 6.288, 5.84], [8.007, 9.338, 14.322], [0.3, 2.362, 15.015], [2.85, 6.309, 13.247], [8.246, 1.367, 5.697], [5.456, 0.678, 11.95], [8.867, 2.793, 7.898], [5.731, 3.974, 13.853], [2.251, 5.004, 8.771], [7.91, 5.144, 8.221], [9.53, 9.197, 13.8], [3.472, 9.816, 8.252], [0.101, 9.211, 9.71], [1.878, 3.142, 18.854], [1.268, 1.156, 17.904], [1.637, 9.668, 23.749], [1.03, 4.854, 19.42], [0.885, 5.016, 14.55], [5.806, 2.297, 19.089], [6.035, 7.954, 17.651], [6.88, 6.17, 23.752], [3.239, 9.632, 20.066], [6.032, 5.773, 16.333], [1.952, 7.918, 21.932], [9.695, 9.673, 23.699], [9.691, 6.177, 23.706], [3.824, 9.179, 15.526], [8.504, 0.838, 17.931], [5.732, 0.92, 23.32], [4.482, 4.428, 21.739], [8.324, 6.174, 22.23], [0.461, 9.894, 19.738], [4.682, 7.893, 19.595], [4.482, 0.921, 21.734], [7.207, 4.422, 21.936], [7.107, 4.924, 14.846], [7.206, 0.922, 21.936], [3.465, 7.881, 17.896], [4.438, 6.18, 23.697], [5.869, 7.814, 14.556], [0.545, 2.456, 20.108], [5.736, 4.422, 23.324], [4.633, 0.818, 19.633], [7.206, 7.922, 21.938], [7.309, 6.315, 17.963], [1.955, 0.92, 21.932], [9.734, 0.922, 21.746], [9.694, 2.672, 23.701], [6.881, 9.672, 23.752], [1.952, 4.424, 21.926], [3.07, 9.67, 22.216], [4.439, 9.673, 23.689], [9.753, 1.029, 19.629], [10.223, 4.312, 16.059], [0.489, 0.92, 23.327], [9.733, 4.424, 21.747], [5.731, 7.921, 23.324], [6.817, 4.439, 18.408], [0.49, 4.421, 23.328], [8.794, 6.18, 19.782], [0.487, 7.919, 23.33], [3.633, 4.451, 18.347], [1.636, 6.167, 23.75], [10.465, 0.036, 14.25], [1.636, 2.674, 23.743], [3.296, 6.439, 20.14], [8.696, 6.039, 16.274], [5.103, 4.274, 19.572], [3.072, 6.172, 22.219], [8.322, 9.672, 22.228], [4.439, 2.673, 23.688], [9.707, 8.144, 19.715], [6.88, 2.672, 23.748], [5.872, 6.274, 19.59], [3.406, 2.54, 20.079], [8.324, 2.672, 22.226], [1.918, 9.623, 18.4], [3.071, 2.673, 22.214], [9.604, 3.714, 17.961], [8.5, 2.719, 20.12], [9.734, 7.919, 21.746], [0.798, 7.773, 18.58], [4.713, 7.32, 16.101], [10.188, 7.565, 16.577], [4.481, 7.92, 21.736], [1.602, 3.573, 16.86], [8.504, 9.72, 20.128], [9.071, 2.079, 13.01], [8.935, 6.653, 10.998], [3.016, 0.936, 15.383], [3.696, 0.258, 17.798], [8.218, 3.52, 15.7], [8.452, 1.953, 11.245], [2.248, 6.13, 18.274], [7.696, 2.731, 17.771], [7.103, 9.821, 17.83], [5.818, 9.736, 19.538], [8.672, 8.179, 17.877], [1.651, 1.894, 16.191], [5.804, 0.321, 16.402], [9.71, 8.189, 10.782], [1.876, 9.57, 14.797], [7.859, 5.832, 13.284], [9.758, 4.289, 19.778], [1.062, 9.196, 16.588]]}, "run_times": ["melt and quench of 2 cells with the learned potential PET-MAD, 64 runs (164 atoms): 2,065 to 4,685 s each on 4 vCPUs (AMD EPYC, Intel Xeon).", "r²SCAN relaxation, 128 runs (164 atoms): 97 to 764 s each on 16 vCPUs (AMD EPYC, Intel Xeon).", "HSE06 single point, 4 runs (164 atoms): 404 to 773 s each on 16 vCPUs (AMD EPYC, Intel Xeon)."]}